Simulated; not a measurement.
{"formula": "ZnInAsSe", "space_group": "R3m", "property": "Raman spectrum", "method": {"name": "harmonic modes at Γ, from force constants by displacements in r²SCAN+rVV10, and Born charges and Raman tensors by perturbation theory in r²SCAN, with Placzek's formula for a powder's areas at 532 nm and 300 K, off resonance", "program": "The DFT code, with our own scripts for the modes, their symmetries and their areas", "known_error": "In our tests on 40 insulators, half of 110 measured Raman lines were met within 1.4%, and nine in ten within 7%."}, "notes": ["Strongest means of largest area. Widths aren't calculated, and a narrow line may stand taller.", "Only a few kinds of bond are examined in naming a mode's motion, so it may also stretch others.", "Stability away from Γ wasn't calculated."], "caution": "Some of these results are doubtful; see the notes after them.", "structure": {"cell": {"a": 4.174, "c": 20.265}, "sites": [["Zn", "3a", 0, 0, 0], ["In", "3a", 0, 0, 0.4972], ["As", "3a", 0, 0, 0.1194], ["Se", "3a", 0, 0, 0.6281]], "relaxed_in": "r²SCAN+rVV10", "starting_structure": "a calculated one from the Alexandria database"}, "values": {"lines_allowed_by_symmetry": 6, "strongest_line_cm-1": null, "strongest_line_percent_of_area": null, "strongest_line_efficiency_1e-9_per_cm_per_sr": null, "total_efficiency_1e-9_per_cm_per_sr": null, "lines": [{"frequency_cm-1": 46, "symmetry": "E", "area_percent_of_strongest": null, "kinetic_energy_and_motion": "Zn 30%, In 28%, Se 27%"}, {"frequency_cm-1": 162, "symmetry": "A1", "area_percent_of_strongest": null, "kinetic_energy_and_motion": "Zn 42%, In 28%, As 17%"}, {"frequency_cm-1": 168, "symmetry": "E", "area_percent_of_strongest": null, "kinetic_energy_and_motion": "Zn 51%, Se 49%; stretches Zn–Se"}, {"frequency_cm-1": 192, "symmetry": "A1", "area_percent_of_strongest": null, "kinetic_energy_and_motion": "Se 63%, In 37%"}, {"frequency_cm-1": 233, "symmetry": "A1", "area_percent_of_strongest": null, "kinetic_energy_and_motion": "As 61%, Zn 38%; stretches Zn–As"}, {"frequency_cm-1": 237, "symmetry": "E", "area_percent_of_strongest": null, "kinetic_energy_and_motion": "As 62%, In 37%"}], "optical_modes_by_where_symmetry_allows_them": {"Raman and infrared": "3A1 + 3E"}, "mean_electronic_permittivity": 9.0}, "ground_state": {"method": "r²SCAN+rVV10", "program": "dft", "energy_above_hull_meV_per_atom": 49, "magnetic_order": "none"}, "notes_on_the_results": {"notes": ["In r²SCAN+rVV10 the least direct gap is only 0.62 eV, under our limit of 0.7 eV, below which a response of third order depends strongly on the gap, and may not be converged. So the lines' areas are unsettled, and nothing that rests on them counts as a value.", "Its lines under 50 cm⁻¹ aren't counted among the strongest, in the shares or in the efficiencies. They lie close to the laser's own line, and their areas go nearly as the inverse square of an unsure frequency. As calculated, and in percent of the strongest line above 50 cm⁻¹, the area is 17 at 46 cm⁻¹.", "By the unsettled areas, the line of largest area above 50 cm⁻¹, at 162 cm⁻¹ and of symmetry A1, has an efficiency of 4939 × 10⁻⁹ per cm and steradian, and 60% of the area of all the transverse lines above 50 cm⁻¹. Together, they have 8296 × 10⁻⁹ per cm and steradian.", "In the vibration at 162 cm⁻¹, with the largest move of an atom taken as 0.1 Å, the first-order changes of length include +0.04 Å for Zn–As (2.42 Å long), −0.05 Å for Zn–Se (2.53 Å long) and +0.04 Å for In–As (2.57 Å long).", "With a least direct gap of only 0.62 eV in r²SCAN+rVV10, the Raman strengths are rough, and in our test a gap of 1.2 eV gave ZnO the wrong strongest line. They grow fast as a gap narrows, so any error in the gap shows in them, and a laser of 2.33 eV that is near the real gap, or above it, gives other strengths, by resonance.", "Polar modes are given at their transverse frequencies, with only the Raman area that is scattered within about 15 cm⁻¹ of those. Their longitudinal and oblique waves scatter at other frequencies, up to 254 cm⁻¹, and are left out of the lines, the total and the shares.", "The remaining notes are on the crystal's structure and ground state.", "At its size, the gap in r²SCAN+rVV10 is typically 20 to 40% too narrow, by our tests, and can be under half the real one."]}, "run_times": {"this_property": ["r²SCAN+rVV10 finite-difference Γ-point phonons with their ground state (4 atoms, 392 k-points): 31 s on 16 vCPUs (AMD EPYC).", "r²SCAN DFPT permittivity and Born charges with their ground state (4 atoms, 392 k-points, further k-points of its own for the field's response): 55 s on 16 vCPUs (AMD EPYC).", "r²SCAN DFPT Raman tensors and χ⁽²⁾ with their ground state (4 atoms, 6×6×6 k-mesh, 10×10×10 k-mesh for the density and further k-points of its own for the field's response): 3.6 min on 16 vCPUs (AMD EPYC).", "Together these used 81 vCPU-minutes."]}}